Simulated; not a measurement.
{"formula": "V2CrNi", "space_group": "P4/mmm", "property": "magnetic ground state among collinear orders", "method": {"name": "r²SCAN", "program": "dft", "known_error": "On metals of V to Ni other than oxides and halides in our tests, it told rightly whether a magnet has a net moment or is an antiferromagnet in 82 of 96, made strong magnets' net moments 14% too large on average, and gave moments to 13 of 22 that have no magnetic order. Its competing phases and elements may have used any of our builds. Put on one zero, their energies agreed within 0.13 meV per atom in nine of ten, but about one magnetic run in fifty ended in another state."}, "notes": ["The moments are spins alone, and a site's is that within a sphere whose radius is about 0.4 of its atom's shortest bond.", "The polarisation is averaged over about 0.1 eV.", "Moments that are too large can reverse the polarisation's sign, as they do in iron.", "r²SCAN puts the magnetic metals Cr, Fe and Co too low in energy beside many of their compounds, so one that has been made can seem unstable, most of all where that element is among its competing phases.", "In our tests r²SCAN made most magnetic metals' net moments too large, a few by over half. A weak moment can be several times too large, and even a large one may not be real."], "caution": "Some of these results are doubtful; see the notes after them.", "values": {"magnetic_order": "ferrimagnetic", "kind_of_order_is_decided_in_this_method": true, "net_moment_μB_per_formula_unit": 1.63, "magnetisation_T": 0.38, "site_moments_μB": {"V": 1.1, "Cr": -1.35, "Ni": 0.52}, "spin_polarisation_at_fermi_level_percent": 30, "list_of_orders": [{"order": "the ground state's order (spins opposed in all of the Cr–V pairs at 2.51 Å, none of the V–V pairs at 2.80 Å, none of the Cr–Cr pairs at 2.95 Å, none of the Ni–Ni pairs at 2.95 Å and none at 5.68 Å)", "energy_meV_per_magnetic_atom": 0}, {"order": "spins opposed in all of the Ni–Ni pairs at 2.95 Å and all at 5.68 Å (no moment on V, no moment on Cr and 0.7 μB on Ni)", "energy_meV_per_magnetic_atom": 30}, {"order": "spins opposed in all of the V–V pairs at 2.80 Å, none of the Ni–Ni pairs at 2.95 Å and all at 5.68 Å (0.6 μB on V and no moment on Cr)", "energy_meV_per_magnetic_atom": 30}]}, "structure": {"cell": {"a": 2.95, "c": 5.684}, "sites": [["V", "2g", 0, 0, 0.2464], ["Cr", "1c", 0.5, 0.5, 0], ["Ni", "1d", 0.5, 0.5, 0.5]], "relaxed_in": "r²SCAN", "starting_structure": "a calculated one from the Alexandria database"}, "ground_state": {"method": "r²SCAN", "program": "dft", "energy_above_hull_meV_per_atom": 81}, "notes_on_the_results": {"notes": ["By their coarse meshes of k-points, the list's energies can be several meV off.", "Spins are opposed in all of the Cr–V pairs at 2.51 Å and in none of the Ni–V pairs at 2.54 Å.", "This is the lowest state found from 26 collinear starts. The list's distances and energies, per V or Cr or Ni atom, are from rougher runs with fewer k-points, on the structure relaxed from parallel spins. Some spins of a parallel start turned over by themselves, so there is no relaxed parallel state to compare with. The list leaves out further states, from +33 up."]}}